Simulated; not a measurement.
{"formula": "SrH2", "space_group": "Pnma", "property": "lattice thermal conductivity", "of": {"temperature_K": 300}, "method": {"name": "the phonons' Boltzmann equation with three-phonon, four-phonon and isotope scattering, and wave-like tunnelling between branches, on forces from r²SCAN", "program": "The DFT code, phono3py 4.13 and FourPhonon 1.3, with our own scripts for the force constants", "known_error": "In our test of r²SCAN near 300 K on 44 crystals that are bonded in three dimensions, it lay typically 13% above single crystals' measured values and 50% above polycrystals', and one in ten was off by a factor of 2. None of those was a metal or a magnet, or held hydrogen."}, "notes": ["The conductivity is a mean over directions, for the perfect lattice as it is at 0 K, whether or not that survives to this temperature.", "The force constants were fitted to the forces in 118 randomly displaced supercells, with Born charges found by perturbation theory with r²SCAN.", "The strongest bonds set the cubic forces' share, which says little of a loosely held atom.", "The carriers' medians are weighted by the heat that each mode carries, and that of the free path needn't be the product of the other two. These medians follow whichever modes still carry the heat, so more scattering can raise them.", "Branches are counted from the lowest at each wavevector.", "The phonons' mesh has 637 wavevectors, and a listed mode's share of the heat is that of all its equivalent wavevectors together. The modes nearest Γ also stand for the longer waves that the mesh misses, so their shares, and those of the lowest frequencies, depend on the mesh.", "Tunnelling between branches is in the conductivity, and is left out of the shares of the heat and of the medians.", "The grains' walls are taken to scatter every phonon. The values by axis within one grain have the bulk crystal's tunnelling.", "Hydrogen's zero-point motion is large, and its effect on the force constants is left out. In our test, r²SCAN gave LiH 1.5 times its measured conductivity, and NaH 3 times a pressed pellet's.", "Wavevectors q are in the reciprocal axes of the conventional cell.", "The remaining notes are on the crystal's structure and ground state.", "The gap in r²SCAN is typically 20 to 30% too narrow, by our tests."], "structure": {"cell": {"a": 6.347, "b": 3.842, "c": 7.301}, "sites": [["Sr", "4c", 0.2393, 0.25, 0.1119], ["H", "4c", 0.3551, 0.25, 0.4281], ["H", "4c", 0.473, 0.25, 0.8224]], "relaxed_in": "r²SCAN", "starting_structure": "a measured one, of the deuterated compound, from the Crystallography Open Database"}, "values": {"conductivity_W_per_m_K": 8.8, "conductivity_by_axis_W_per_m_K": {"a": 8.4, "b": 9.5, "c": 8.4}, "isotopically_pure_conductivity_W_per_m_K": 8.9, "conductivity_in_100_nm_grains_W_per_m_K": 6.2, "conductivity_by_axis_within_one_100_nm_grain_W_per_m_K": {"a": 5.8, "b": 7.2, "c": 5.8}, "frequency_below_which_heat_is_carried_in_100_nm_grains_cm-1": {"50%": 95, "90%": 140}, "percent_of_heat_by_the_lowest_three_branches_in_100_nm_grains": 44, "lattice_thermal_diffusivity_mm2_per_s": 5.6, "isochoric_heat_capacity_MJ_per_m3_K": 1.55, "heat_carriers": {"median_free_path_nm": 25, "median_speed_km_per_s": 2.1, "median_lifetime_ps": 12, "percent_of_heat_capacity_that_carries_half_the_heat": 5.7}, "frequency_below_which_heat_is_carried_cm-1": {"50%": 81, "90%": 134}, "percent_of_heat_by_frequency_cm-1": {"0 to 40": 18, "40 to 60": 16, "60 to 80": 15, "80 to 100": 13, "100 to 120": 18, "120 to 140": 12, "140 to 160": 6, "over 160": 2}, "percent_of_heat_by_branch": {"1": 14, "2": 19, "3": 22, "4": 6, "5": 5, "6": 6, "7 to 36": 29}, "modes_that_carry_the_most_heat": [{"branch": 3, "at": "q = (0, 0, 1/7)", "equivalent_wavevectors": 2, "frequency_cm-1": 32, "speed_km_per_s": 4.8, "lifetime_ps": 70, "percent_of_heat": 2.4}, {"branch": 3, "at": "q = (1/7, 0, 0)", "equivalent_wavevectors": 2, "frequency_cm-1": 34, "speed_km_per_s": 4.4, "lifetime_ps": 59, "percent_of_heat": 2.1}, {"branch": 3, "at": "q = (1/7, 0, 1/7)", "equivalent_wavevectors": 4, "frequency_cm-1": 47, "speed_km_per_s": 4.5, "lifetime_ps": 34, "percent_of_heat": 2.0}, {"branch": 3, "at": "q = (0, 1/13, 0)", "equivalent_wavevectors": 2, "frequency_cm-1": 32, "speed_km_per_s": 4.6, "lifetime_ps": 52, "percent_of_heat": 1.7}, {"branch": 3, "at": "q = (1/7, 1/13, 1/7)", "equivalent_wavevectors": 8, "frequency_cm-1": 55, "speed_km_per_s": 4.3, "lifetime_ps": 16, "percent_of_heat": 1.4}, {"branch": 2, "at": "q = (1/7, 1/13, 0)", "equivalent_wavevectors": 4, "frequency_cm-1": 29, "speed_km_per_s": 2.7, "lifetime_ps": 59, "percent_of_heat": 1.3}, {"branch": 2, "at": "q = (1/7, 0, 1/7)", "equivalent_wavevectors": 4, "frequency_cm-1": 28, "speed_km_per_s": 2.8, "lifetime_ps": 58, "percent_of_heat": 1.3}, {"branch": 3, "at": "q = (1/7, 1/13, 0)", "equivalent_wavevectors": 4, "frequency_cm-1": 46, "speed_km_per_s": 4.4, "lifetime_ps": 22, "percent_of_heat": 1.2}], "heat_capacity_weighted_anharmonic_linewidth_percent_of_frequency": 2.9, "cubic_forces_at_classical_thermal_displacements_percent_of_harmonic": 20, "four_phonon_percent_of_heat_carrying_phonons_scattering": 8, "tunnelling_percent_of_conductivity": 2}, "ground_state": {"method": "r²SCAN", "program": "dft", "energy_above_hull_meV_per_atom": 0, "magnetic_order": "none"}, "notes_on_the_results": {"notes": ["The conductivity would be 10% higher without four-phonon scattering, and 4% lower in the relaxation-time approximation.", "Our own correction for the longest sound waves, which phono3py's mesh samples poorly, gives 8% of the conductivity.", "Tunnelling isn't calculated again for the mean values without four-phonon scattering, with one isotope of each element and in grains, but is held at 0.21 W/(m K).", "By the fitted force constants, the lowest optical mode at Γ is 78 cm⁻¹, moving the atoms mostly along b, with 99% of its kinetic energy on Sr; and the lowest mode of the waves that double the cell, at q = (0, 0, 1/2), is 55 cm⁻¹, moving the atoms mostly along b, with 98% of its kinetic energy on Sr.", "A separate calculation of its harmonic spectrum, by frozen waves, found no imaginary mode at its own wavevectors."]}, "run_times": {"this_property": ["Drawing of randomly displaced supercells: 2 s on 4 vCPUs (Intel Xeon).", "r²SCAN single point, 110 runs: from 5 s (36 atoms, 18 k-points) to 24 s (60 atoms, 3×3×3 k-mesh) on 16 vCPUs, summing to 19 min.", "r²SCAN single point, 12 runs (36 atoms, 12 k-points): 12 to 15 s each on 4 vCPUs (AMD EPYC), summing to 2.7 min.", "r²SCAN DFPT permittivity and Born charges with their ground state (12 atoms, 54 k-points, further k-points of its own for the field's response): 6 s on 16 vCPUs (AMD EPYC).", "phono3py and FourPhonon, phonon Boltzmann transport with three-phonon scattering and randomly sampled four-phonon processes, after a fit of force constants to given forces (12 atoms, 637 three-phonon q-points): 2.5 min on 16 vCPUs (AMD EPYC).", "Together these used 5.9 vCPU-hours."]}}